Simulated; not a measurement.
{"formula": "SrGaAlTe4", "space_group": "P4/nbm", "property": "surface energy and band edges", "of": {"face": "(1 0 0)", "termination": "2 Te, with SrGaAl at 1.44 Å beneath it as cut"}, "method": {"name": "r²SCAN+rVV10 on a slab, with HSE06 for the band edges that are marked so", "program": "dft", "known_error": "In our tests on ten faces, ionisation energies were on average 0.4 eV off in HSE06 and 0.8 in r²SCAN, and up to 1.1 and 1.7 too low (MgO), and seven faces' affinities 0.3 and 0.4 eV off on average, and up to 0.9 and 1.2; the surface energy is untested."}, "notes": ["The cut breaks 7.2 Sr–Te (3.49 Å) bonds per nm², for the two new faces together.", "The slab is bare and stoichiometric. A learned potential (PET-OMat) chose its cut and starting positions, from which r²SCAN+rVV10 relaxed it, with its middle held. A reconstruction may have been missed.", "The remaining notes are on the crystal's structure and ground state.", "Without spin–orbit coupling, a narrow gap in r²SCAN+rVV10 of a compound of Sb, Te, Hg or Tl can be too wide as well as too narrow.", "With spin–orbit coupling a gap in r²SCAN+rVV10 is usually too narrow, so it needn't be nearer the real one than the gap without."], "values": {"surface_energy_J_per_m2": 0.33, "ionisation_energy_eV": 5.67, "electron_affinity_eV": 4.48, "ionisation_energy_hse06_eV": 5.86, "electron_affinity_hse06_eV": 4.3, "gap_at_face_eV": 1.19, "tensile_surface_stress_averaged_over_directions_N_per_m": 0.7, "outer_atoms_move_out_from_slab_middle_A": {"Te": 0.08}}, "structure": {"origin_choice": 2, "cell": {"a": 8.263, "c": 6.711}, "sites": [["Sr", "2a", 0.25, 0.25, 0], ["Ga", "2c", 0.75, 0.25, 0], ["Al", "2d", 0.75, 0.25, 0.5], ["Te", "8m", 0.076, 0.924, 0.2503]], "relaxed_in": "r²SCAN+rVV10", "starting_structure": "a calculated one, made by putting other elements into a structure from the Materials Project or the Crystallography Open Database and relaxing it with the learned potential PET-OMat", "slab": {"atoms": 42, "thickness_A": 24.8, "surface_cell": {"a": 6.71, "b": 8.26, "gamma": 90.0}}}, "ground_state": {"method": "r²SCAN+rVV10", "program": "dft", "energy_above_hull_meV_per_atom": 1, "magnetic_order": "none"}, "notes_on_the_results": {"notes": ["The values leave out spin–orbit coupling, which takes the crystal's gap from 1.19 to 1.00 eV, and can move both band edges."]}, "run_times": {"this_property": ["The learned potential PET-OMat, first guess at the structure, which DFT may not use (14 atoms): 12 s on 4 vCPUs (AMD EPYC).", "The learned potential PET-OMat, screening and relaxations of candidate slabs, 3 runs (at most 128 atoms): from 62 s (1 face) to 4.8 min (12 faces) on 16 vCPUs, summing to 7.0 min.", "r²SCAN+rVV10 relaxation in a fixed cell (28 atoms, 6 k-points, cell with vacuum, 4 steps): 36 s on 4 vCPUs (AMD EPYC 9R45).", "r²SCAN+rVV10 relaxation in a fixed cell, 6 runs (cell with vacuum): from 35 s (42 atoms, 6 k-points, 4 steps) to 5.4 min (70 atoms, 8 k-points, 7 steps) on 16 vCPUs (Intel Xeon), summing to 12 min.", "r²SCAN+rVV10 relaxation in a fixed cell (56 atoms, 4 k-points, cell with vacuum, 6 steps): 6 s on one H100 GPU.", "r²SCAN+rVV10 single point, 6 runs: from 8 s (14 atoms, 3×3×3 k-mesh) to 2.1 min (28 atoms, 9 k-points, cell with vacuum) on 4 vCPUs, summing to 4.4 min.", "r²SCAN+rVV10 single point, 10 runs (cell with vacuum): from 23 s (56 atoms, 2 k-points) to 2.0 min (70 atoms, 6 k-points) on 16 vCPUs (Intel Xeon), summing to 9.7 min.", "r²SCAN+rVV10 single point with band energies, 4 runs (cell with vacuum): from 96 s (42 atoms, 9 k-points, bands at 20 k-points) to 4.8 min (70 atoms, 10 k-points, bands at 11 k-points) on 16 vCPUs (Intel Xeon), summing to 13 min.", "r²SCAN+rVV10 single point with band energies, 2 runs (14 atoms, bands at 1 k-point): 12 s (3×3×3 k-mesh) and 15 s (36 k-points) on 4 vCPUs (Intel Xeon).", "HSE06 single point with band energies (14 atoms, 36 k-points, bands at 1 k-point): 30 s on 16 vCPUs (Intel Xeon).", "HSE06 single point, 4 runs (cell with vacuum): from 63 s (28 atoms, 4 k-points) to 4.0 min (42 atoms, 3 k-points) on 16 vCPUs (Intel Xeon), summing to 9.9 min.", "Together these used 14 vCPU-hours and 6 s of an H100.", "These runs were for 4 cuts of its faces together."]}}